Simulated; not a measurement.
{"conductor": "Rh (fcc)", "boundary": "Σ5 (310)[001] symmetric tilt boundary", "disorientation_deg": 36.9, "guest": "Al", "series": ["The resistance that guests add to the Σ5 (310)[001] symmetric tilt boundary of Rh (fcc)", "The resistance that Al adds to conductors' grain boundaries"], "method": "Landauer transmission at zero bias between two semi-infinite perfect crystals, from plane-wave PAW DFT in our DFT code, in r²SCAN, PBEsol and LAK (the meta-GGA of Lebeda, Aschebrock and Kümmel), all on one structure. The junction's potential comes from a slab of 80 atoms, with about 15 Å or more of each crystal, k-points that span 38 Å or more, a Gaussian smearing of 0.1 eV and no search for lower electronic states. Each crystal's potential comes from a bulk run of its own. The plane waves fade out smoothly around 450 eV in r²SCAN, 360 eV in PBEsol and 570 eV in LAK. The conductance per area, G, is averaged over the electrons' energies at 300 K, with the atoms at rest, and is summed over 553 inequivalent k-points in r²SCAN, which the program refined. With G₁ and G₂ the perfect crystals' ballistic conductances, the specific resistance is 1/G − (1/G₁ + 1/G₂)/2, a formula that takes the arriving electrons' directions to be randomised. 1 fΩ m² is 10⁻¹⁵ Ω m². Those sizes and methods are of the cell with 4.38 guests per nm². The clean boundary has the same cutoffs, in its own repeat.", "structure_found_by": "The clean boundary is flat, ordered and at 0 K. 3,467 trials on interatomic potentials, ranked by the learned potential PET-MAD, proposed its forms. r²SCAN relaxed the best in a periodic bicrystal, whose boundaries are about 12 Å apart, and this is the lowest that ended soundly, or the simplest that ties with it. It was then set between two perfect crystals at r²SCAN's lattice, which were held at the offset of that bicrystal's grains, and r²SCAN relaxed the 18 Å between them again, in a slab with about 7 Å or more of each. At 1.09 guests per nm², a learned potential proposed the guest's sites, r²SCAN relaxed 6 of them, and the lowest sound one was taken. Each denser cell starts from that site in a smaller repeat, with no new search, so it needn't be the lowest form at its coverage, and whether it would form wasn't calculated. Every cell was relaxed as a bicrystal with guests at one of its two boundaries, whose grains could part and slide, and then between perfect crystals as the clean one was. The guests are an ordered array, and not a random one. The dilute guest had no moment over 0.1 μB, so no cell has spin.", "tests": "On 15 ordered grain boundaries in 11 conductors, 25 Å of each crystal in the slab changed the resistance by at most 0.5%. Relaxing a region about 10 Å thicker around each of those boundaries changed its resistance by at most 2%. As a second code, SIESTA with TBtrans repeated 200 of our smaller ordered boundaries in PBEsol, on the same structures and by the same formula. Of those, 95 had a guest, and 183 were drawn at random. It gave no result on 2 more. Our DFT code's whole resistance differed from SIESTA's by a median 1.3%, and by at most 20%. In seven null tests, in which the guest was the host's own atom in a shaken supercell, the resistance came within 1.5% of the clean boundary's, and our margin for a real change is twice that. Without the refined run, what the guests add in the main method moved by a median 0.2% of the clean boundary's resistance, and by at most 3%, in 51 cells of 19 cases. A null test at copper's coherent twin was then 3.6% off, so without that run the margin is 7% at a boundary that reflects under a tenth.", "lab_check": "We found no usable measurement of what a known amount of an impurity adds to a boundary's resistance. On elemental metals' clean boundaries this method missed its lab check, as in earlier studies, since real polycrystals resisted up to several times as much.", "the_dilute_site": {"about": "In r²SCAN, PBEsol and RPBE, on r²SCAN's structures, scaled to each method's lattice, at a fixed length and at 0 K. A negative energy favours the boundary over the guest's lowest site in the bulk. In 20 tests, twice the area moved such an energy by about 0.04 eV on average (3 to 6% of the mean size), and by 0.2 eV at most. The lab check above isn't of these energies.", "sort": "in place of Rh", "distance_from_the_boundary's_plane_A": 1.84, "segregation_energy_eV": {"r²SCAN": -0.15, "PBEsol": -0.21, "RPBE": -0.16}}, "by_coverage": [{"guests_per_nm2": 1.09, "guests'_spacing_along_their_rows_and_between_those_A": [9.7, 9.5], "doubts": ["Some of these results are doubtful; see the notes after them."], "results": {"r²SCAN": {"specific_resistance_fOhm_m2": 0.546, "conductance_per_fOhm_m2": 1.032, "perfect_crystal's_ballistic_conductance_per_fOhm_m2": 2.36, "percent_of_channels_reflected": 56.4, "program's_estimate_of_the_k_sum's_error_in_the_conductance_percent": 0.9}, "PBEsol": {"specific_resistance_fOhm_m2": 0.559, "conductance_per_fOhm_m2": 1.016, "perfect_crystal's_ballistic_conductance_per_fOhm_m2": 2.35, "percent_of_channels_reflected": 56.8, "program's_estimate_of_the_k_sum's_error_in_the_conductance_percent": 0.9}, "LAK": {"specific_resistance_fOhm_m2": 0.531, "conductance_per_fOhm_m2": 1.052, "perfect_crystal's_ballistic_conductance_per_fOhm_m2": 2.38, "percent_of_channels_reflected": 55.8, "program's_estimate_of_the_k_sum's_error_in_the_conductance_percent": 0.9}}, "clean_boundary's_specific_resistance_fOhm_m2": {"r²SCAN": 0.525, "PBEsol": 0.543, "LAK": 0.502}, "added_resistance_fOhm_m2": {"r²SCAN": 0.022, "PBEsol": 0.016, "LAK": 0.029}, "added_as_percent_of_the_clean": {"r²SCAN": 4, "PBEsol": 3, "LAK": 6}, "agreement": "The change is within our margin of 3% in some of the methods.", "in_r²SCAN": {"guest's_neighbours_within_1.25_times_its_shortest_bonds_A": {"Rh": [2.41, 2.56, 2.56, 2.57, 2.58, 2.59, 2.68, 2.68, 2.75, 2.75]}, "widening_over_the_clean_boundary_A": -0.02, "grains'_slide_from_the_start_A": 0.18, "largest_change_in_a_distance_under_3.5_A_from_the_start_A": 0.14, "guest's_Bader_charge_e": 2.11}, "notes_on_the_results": {"doubts": ["In r²SCAN and PBEsol and LAK this cell or the clean one lacks the second, refined self-consistent run, so their difference is less sure.", "In the transmission's longer slab r²SCAN leaves a force of 0.11 eV/Å on a relaxed atom."]}}, {"guests_per_nm2": 4.38, "guests'_spacing_along_their_rows_and_between_those_A": [3.8, 6.0], "doubts": ["Some of these results are doubtful; see the notes after them."], "results": {"r²SCAN": {"specific_resistance_fOhm_m2": 0.728, "conductance_per_fOhm_m2": 0.8692, "perfect_crystal's_ballistic_conductance_per_fOhm_m2": 2.37, "percent_of_channels_reflected": 63.3, "program's_estimate_of_the_k_sum's_error_in_the_conductance_percent": 0.9}, "PBEsol": {"specific_resistance_fOhm_m2": 0.736, "conductance_per_fOhm_m2": 0.8607, "perfect_crystal's_ballistic_conductance_per_fOhm_m2": 2.35, "percent_of_channels_reflected": 63.4, "program's_estimate_of_the_k_sum's_error_in_the_conductance_percent": 0.9}, "LAK": {"specific_resistance_fOhm_m2": 0.711, "conductance_per_fOhm_m2": 0.8842, "perfect_crystal's_ballistic_conductance_per_fOhm_m2": 2.38, "percent_of_channels_reflected": 62.9, "program's_estimate_of_the_k_sum's_error_in_the_conductance_percent": 0.9}}, "clean_boundary's_specific_resistance_fOhm_m2": {"r²SCAN": 0.525, "PBEsol": 0.543, "LAK": 0.502}, "added_resistance_fOhm_m2": {"r²SCAN": 0.204, "PBEsol": 0.193, "LAK": 0.209}, "added_as_percent_of_the_clean": {"r²SCAN": 39, "PBEsol": 36, "LAK": 42}, "agreement": "All 3 methods with a value have it raise the resistance, by 36% to 42%.", "in_r²SCAN": {"guest's_neighbours_within_1.25_times_its_shortest_bonds_A": {"Rh": [2.39, 2.53, 2.53, 2.54, 2.56, 2.58, 2.71, 2.71, 2.83, 2.83]}, "widening_over_the_clean_boundary_A": -0.08, "grains'_slide_from_the_start_A": 0.31, "largest_change_in_a_distance_under_3.5_A_from_the_start_A": 0.31, "guest's_Bader_charge_e": 2.1}, "notes_on_the_results": {"doubts": ["In r²SCAN and PBEsol and LAK this cell or the clean one lacks the second, refined self-consistent run, so their difference is less sure.", "In the transmission's longer slab r²SCAN leaves a force of 0.12 eV/Å on a relaxed atom."]}}], "the_boundary": {"about": "In r²SCAN, for the clean boundary in the periodic bicrystal. A bond joins atoms within 3.24 Å. An atom is disturbed if its neighbours lie, as a root mean square, over a tenth of the shortest bond from their places in either grain.", "lattice_constants_A": [3.801, 3.801, 3.801], "energy_J_m2": 1.458, "excess_volume_A3_per_A2": 0.35, "repeat's_area_A2": 22.8, "the_boundary's_plane_is": "a glide plane", "disturbed_atoms_per_nm2": 35.0, "net_bonds_missing_per_nm2": 26.3, "shortest_distances_A": {"bicrystal": {"Rh–Rh": 2.45}, "bulk": {"Rh–Rh": 2.69}}}, "structure_at_4.38_guests_per_nm2": {"guest's_place_among_the_atoms_between_counted_from_0": 12, "repeat_in_the_plane_A": [[3.8006, 0.0, 0.0], [0.0, 6.0093, 0.0]], "lower_crystal": {"fills_the_heights_below_A": 2.575, "vectors_A": [[-3.8006, 0.0, 0.0], [0.0, -6.0093, 0.0], [1.9003, -1.8028, 0.6009]], "atoms_A": [["Rh", -0.001, 4.501, 5.881]]}, "atoms_between_A": [["Rh", 1.899, 1.493, 2.892], ["Rh", -0.001, 5.701, 3.478], ["Rh", 1.899, 3.901, 4.07], ["Rh", -0.001, 2.097, 4.696], ["Rh", 1.899, 0.298, 5.273], ["Rh", -0.001, 4.491, 5.882], ["Rh", 1.899, 2.694, 6.474], ["Rh", -0.001, 0.896, 7.091], ["Rh", 1.899, 5.093, 7.651], ["Rh", -0.002, 3.279, 8.318], ["Rh", 1.899, 1.493, 8.936], ["Rh", -0.001, 5.734, 9.454], ["Al", 1.899, 3.85, 9.892], ["Rh", -0.001, 2.036, 10.94], ["Rh", 1.899, 0.103, 11.123], ["Rh", 1.899, 3.557, 12.26], ["Rh", -0.001, 5.397, 12.77], ["Rh", 1.899, 1.204, 13.401], ["Rh", -0.001, 3.005, 13.942], ["Rh", 1.899, 4.813, 14.585], ["Rh", -0.001, 0.615, 15.163], ["Rh", 1.899, 2.412, 15.779], ["Rh", -0.001, 4.202, 16.377], ["Rh", 1.899, 0.004, 16.963], ["Rh", -0.001, 1.799, 17.574], ["Rh", 1.899, 3.611, 18.179], ["Rh", -0.001, 5.408, 18.775], ["Rh", 1.899, 1.206, 19.374], ["Rh", -0.001, 3.007, 19.979], ["Rh", 1.899, 4.811, 20.571]], "upper_crystal": {"fills_the_heights_above_A": 20.879, "vectors_A": [[3.8006, 0.0, 0.0], [0.0, 6.0093, 0.0], [-1.9003, 1.8028, 0.6009]], "atoms_A": [["Rh", -0.001, 1.811, 17.574]]}}, "run_times": ["r²SCAN relaxation between two leads, in our DFT code (54 atoms): 8 s on one H200.", "r²SCAN relaxation of a bicrystal and its third vector, in our DFT code, 2 runs (152 atoms): 262 to 283 s each on 32 vCPUs (AMD EPYC, Intel Xeon).", "r²SCAN relaxation between two leads, in our DFT code, 2 runs (54 to 216 atoms): 101 to 919 s each on 32 vCPUs (AMD EPYC 9755, Intel Xeon).", "r²SCAN transmission in our DFT code, 3 runs (80 to 320 atoms): 40 to 584 s each on one H100.", "PBEsol transmission in our DFT code (320 atoms): 444 s on one H100.", "LAK transmission in our DFT code, 2 runs (80 to 320 atoms): 40 to 567 s each on one H100.", "PBEsol transmission in our DFT code, 2 runs (80 atoms): 312 to 699 s each on 32 vCPUs (AMD EPYC).", "r²SCAN relaxation of a bicrystal and its third vector, in our DFT code, 2 runs (38 atoms): 18 to 142 s each on 16 vCPUs (AMD EPYC, Intel Xeon 6975P-C).", "LAK transmission in our DFT code (80 atoms): 953 s on 32 vCPUs (AMD EPYC)."]}